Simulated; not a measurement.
{"material": "ZrO2 with La on 12.5% of the cation sites and compensating vacancies on 3.12% of the O sites, as a (111) film at 0% biaxial strain", "wanted": "its permittivity, stiffness and piezoelectric constants", "series": ["ZrO2 with 2n La on cation sites and n anion vacancies, in a cell of 32 formula units, as a (111) film at 0% strain: the number n changes", "Fluorite oxides with 4 La on cation sites and 2 anion vacancies, in a cell of 32 formula units, as a (111) film at 0% strain: the host changes", "ZrO2 with 4 X on cation sites and 2 anion vacancies, in a cell of 32 formula units, as a (111) film at 0% strain: the element X changes", "ZrO2 with 4 La on cation sites and 2 anion vacancies, in a cell of 32 formula units, as a (111) film: the strain changes"], "method": "Plane-wave PAW DFT in our DFT code, at 0 K, in a neutral periodic cell of 32 formula units, Zr28La4O62, with a smooth cutoff centred at 570 eV (510 in HSE06). Structures were searched with the learned potential PET-MAD, and relaxed on the forces of r²SCAN+rVV10. The cations are in one fixed quasi-random arrangement. Vacancies and guest anions are on the lowest sites that a search of each stress-free phase found. The search for the tetragonal phase leans against forms in which Hf and Zr lose their eighth bond, so such a form can lie lower. The film is a bulk cell with no surfaces, whose plane is held at this strain from the same composition's stress-free polar phase (positive is tensile). It can stretch and shear out of that plane. The other phases are clamped to that plane, each in the lowest of the orientations that fit it best. One that wasn't found may last in an orientation that fits less well. Values in r²SCAN, PBEsol and LDA are each relaxed again in that functional, on its own lattice. Gaps are between the last filled and the first empty level on four k-points that include Γ, after a search for lower electronic states, and HSE06's are on the r²SCAN+rVV10 structures. Optical permittivities and Born charges are by perturbation theory, on k-points that our DFT code refines. The ions' harmonic response, the stiffness and the Berry phases are by finite differences on the k-point (¼, ¼, ¼).", "definitions": "Permittivities are relative and at fixed strain, stiffnesses are at fixed field, and piezoelectric constants are the proper ones. All are those of one domain, with no part from moving walls, hopping defects or a change of phase. Axes 1, 2 and 3 are x, y and z, which lie along or near each cell's a, b and c. In the polar phase a is the long axis, and c points along the polarisation as counted from the fluorite structure. The tetragonal phase has a cell like the fluorite's, and its fourfold axis is that of its largest shift, which is usually a. d33f is along the normal of the film, with the plane across it clamped. A mean is a third of the trace. Stiffnesses are the slopes of the stress in the strained state, and C13 is that of σ3. The effective polar frequency is that at which one vibration with all the Born charges' strength would give the ions' part of the permittivity. The shifts are means along axis 3, for a field or a strain along it, and linearity is tested only there. Coordinations are Hoppe's effective ones.", "known_errors": ["Mean errors of r²SCAN+rVV10 against measurements at room temperature, with marks that were set beforehand: monoclinic and polar fluorites' static permittivity, 17% on 4 values (mark 25%); bulk yttria-stabilised zirconia's static permittivity, 21% on 4 values (mark 20%) and 44% on 1 change with doping, which misses; doped tetragonal and cubic films' static permittivity, 41% on 6 values (mark 25%), which misses; yttria-stabilised zirconia's optical permittivity, 9% on 1 value (mark 10%).", "For HfO2 and its alloys alone, the sizes were off by these amounts: static permittivity −31 to +145% (8 values).", "For ZrO2 and its alloys alone, the sizes were off by these amounts: static permittivity −11 to +27% (6 values); optical permittivity +9% (1 value).", "Laboratories differ by up to about half on these permittivities. Stiffnesses, piezoelectric constants, strained films and uncompensated vacancies weren't checked against measurements.", "Against denser k-meshes, in one or two doped cells, the semilocal permittivities, stiffnesses and e33 moved by 0.2% at most, and the shears' e by under 2%, but the one k-point splits tetragonal HfO2's two equal principal values by up to 6%.", "In 16 polar cells VASP, along our DFT code's patterns of shifts, differed on average by 2.9% in the ions' part of ε33, 3.7% in e33 and 0.6% in C33.", "In 3 doped hafnias, the standard deviation between two or three quasi-random arrangements was 0 to 2% in the monoclinic phase's mean static permittivity, 1 to 5% in the polar one's, 18 to 39% in the tetragonal one's and 7 to 43% in e33.", "In 5 doped zirconias, the standard deviation between two or three quasi-random arrangements was 0 to 1% in the monoclinic phase's mean static permittivity, 1 to 10% in the polar one's, 2 to 7% in the tetragonal one's and 3 to 32% in e33."], "doubts": ["Some of these results are doubtful; see the notes after them."], "phases": {"polar orthorhombic (Pca2₁)": {"mean_static_permittivity": {"r²SCAN+rVV10": 29.7, "r²SCAN": 30.8, "PBEsol": 31.8}, "static_permittivity_normal_to_the_film": {"r²SCAN+rVV10": 26.8, "r²SCAN": 27.9, "PBEsol": 28.3}, "static_permittivity_11_22_33": {"r²SCAN+rVV10": [23.9, 30.7, 34.6], "r²SCAN": [24.3, 32.2, 35.8], "PBEsol": [25.2, 33.1, 37.2]}, "mean_optical_permittivity": {"r²SCAN+rVV10": 4.94, "r²SCAN": 4.91, "PBEsol": 5.39}, "e33_C_per_m2": {"r²SCAN+rVV10": -0.44, "r²SCAN": -0.45, "PBEsol": -0.25}, "e31_C_per_m2": {"r²SCAN+rVV10": -0.18, "r²SCAN": -0.54, "PBEsol": -0.01}, "e32_C_per_m2": {"r²SCAN+rVV10": -0.67, "r²SCAN": -0.75, "PBEsol": -0.57}, "e15_C_per_m2": {"r²SCAN+rVV10": 0.15, "r²SCAN": 0.05, "PBEsol": 0.17}, "e24_C_per_m2": {"r²SCAN+rVV10": 0.72, "r²SCAN": 0.72, "PBEsol": 0.83}, "d33f_pm_per_V": {"r²SCAN+rVV10": -0.03, "r²SCAN": -0.25, "PBEsol": 0.26}, "C11_C22_C33_GPa": {"r²SCAN+rVV10": [299, 373, 361], "r²SCAN": [277, 364, 352], "PBEsol": [287, 362, 350]}, "C23_C13_C12_GPa": {"r²SCAN+rVV10": [134, 100, 122], "r²SCAN": [128, 88, 111], "PBEsol": [131, 96, 118]}, "C44_C55_C66_GPa": {"r²SCAN+rVV10": [67, 59, 76], "r²SCAN": [65, 53, 72], "PBEsol": [62, 55, 73]}, "gap_eV": {"r²SCAN+rVV10": 4.04, "r²SCAN": 4.09, "PBEsol": 3.57, "HSE06": 5.16}, "lattice_constants_A": {"r²SCAN+rVV10": [5.271, 5.144, 5.201], "r²SCAN": [5.292, 5.154, 5.213], "PBEsol": [5.254, 5.13, 5.187]}, "no_value": {"LDA": "It relaxed to a structure nearer to the cubic phase. It ended 0.27 Å rms from the pure cubic phase, with 1 atom over 0.7 Å from its sites, and 14% of the way to the polar phase."}, "what_explains_them_in_r²SCAN+rVV10": {"angles_deg": [89.9, 90.0, 90.0], "volume_per_cation_site_A3": 35.25, "density_g_per_cm3": 6.038, "by_element": {"La": {"coordination": 7.3, "bond_A": 2.43, "bader_charge_e": 2.15, "mean_born_charge_e": 4.25, "shift_against_O_pm_per_MV_per_cm": 1.24, "shift_against_O_pm_per_percent_of_strain": -0.9}, "Zr": {"coordination": 6.5, "bond_A": 2.146, "bader_charge_e": 2.68, "mean_born_charge_e": 5.34, "shift_against_O_pm_per_MV_per_cm": 1.38, "shift_against_O_pm_per_percent_of_strain": -0.4}, "O": {"coordination": 3.3, "bond_A": 2.162, "bader_charge_e": -1.35, "mean_born_charge_e": -2.69}}, "mean_stress_in_the_plane_GPa": 0.4, "anions'_mean_polar_shift_A": 0.178, "vacancies'_and_guest_anions'_sites": [{"what": "anion vacancy", "bonded_sites": ["Zr", "Zr", "Zr"], "nearest_dopant_A": 3.5, "nearest_vacancy_A": 4.8}, {"what": "anion vacancy", "bonded_sites": ["Zr", "Zr", "Zr"], "nearest_dopant_A": 3.7, "nearest_vacancy_A": 4.8}], "effective_polar_frequency_per_cm": 263, "ions'_part_of_the_permittivity_33": {"linear": 29.7, "between fields of ±1 MV/cm": 30.4}, "with_the_ions_clamped": {"e33_C_per_m2": 0.42, "C33_GPa": 416}, "ions'_part_of_e33_C_per_m2": {"linear": -0.86, "between strains of ±0.5%": -0.86}}}, "tetragonal (P4₂/nmc)": {"orientation": "It has its fourfold axis at about 55° to the film's normal.", "mean_static_permittivity": {"r²SCAN+rVV10": 40.7, "r²SCAN": 45.2, "PBEsol": 47.5, "LDA": 36.1}, "static_permittivity_normal_to_the_film": {"r²SCAN+rVV10": 35.7, "r²SCAN": 38.9, "PBEsol": 37.3, "LDA": 31.7}, "static_permittivity's_principal_values": {"r²SCAN+rVV10": [25.0, 41.7, 55.5], "r²SCAN": [26.3, 43.1, 66.1], "PBEsol": [27.6, 41.1, 73.7], "LDA": [26.3, 33.6, 48.4]}, "mean_optical_permittivity": {"r²SCAN+rVV10": 5.0, "r²SCAN": 4.97, "PBEsol": 5.46, "LDA": 5.46}, "gap_eV": {"r²SCAN+rVV10": 4.31, "r²SCAN": 4.31, "PBEsol": 3.83, "LDA": 3.85, "HSE06": 5.46}, "lattice_constants_A": {"r²SCAN+rVV10": [5.23, 5.165, 5.164], "r²SCAN": [5.252, 5.175, 5.176], "PBEsol": [5.205, 5.15, 5.153], "LDA": [5.154, 5.113, 5.112]}, "share_of_Hf_and_Zr_with_eight_bonds_of_those_that_vacancies_allow": {"r²SCAN+rVV10": 0.76, "r²SCAN": 0.67, "PBEsol": 0.76, "LDA": 0.81}, "what_explains_them_in_r²SCAN+rVV10": {"angles_deg": [90.1, 90.8, 90.2], "volume_per_cation_site_A3": 34.87, "density_g_per_cm3": 6.105, "by_element": {"La": {"coordination": 7.6, "bond_A": 2.44, "bader_charge_e": 2.15, "mean_born_charge_e": 4.24, "shift_against_O_pm_per_MV_per_cm": 1.04}, "Zr": {"coordination": 6.7, "bond_A": 2.16, "bader_charge_e": 2.69, "mean_born_charge_e": 5.39, "shift_against_O_pm_per_MV_per_cm": 1.56}, "O": {"coordination": 3.4, "bond_A": 2.177, "bader_charge_e": -1.35, "mean_born_charge_e": -2.71}}, "mean_stress_in_the_plane_GPa": 1.3, "anions'_mean_tetragonal_shift_along_a_b_c_A": [0.16, 0.05, 0.06], "vacancies'_and_guest_anions'_sites": [{"what": "anion vacancy", "bonded_sites": ["Zr", "Zr", "Zr", "Zr"], "nearest_dopant_A": 4.1, "nearest_vacancy_A": 6.2}, {"what": "anion vacancy", "bonded_sites": ["Zr", "Zr", "Zr", "Zr"], "nearest_dopant_A": 4.1, "nearest_vacancy_A": 6.2}], "effective_polar_frequency_per_cm": 221, "ions'_part_of_the_permittivity_33": {"linear": 36.7, "between fields of ±1 MV/cm": 37.4}}}, "monoclinic (P2₁/c)": {"not_found": "It relaxed to a structure nearer to the tetragonal phase. It ended 0.33 Å rms from the pure tetragonal phase, with 0 atoms over 0.7 Å from its sites, and 19% of the way to the antipolar phase."}}, "r²SCAN+rVV10_structure_of_the_polar_phase": {"cell_A": [[10.542, 0.007, 0.011], [-0.007, 10.287, 0.011], [-0.007, 0.007, 10.401]], "fractional_positions": {"La": "0.9997 0.0085 0.0000; 0.7522 0.4924 0.7349; 0.5028 0.4997 0.4914; 0.5003 0.2414 0.2490", "Zr": "0.9830 0.9917 0.5116; 0.0130 0.7576 0.7533; 0.0130 0.7580 0.2472; 0.9846 0.4958 0.9929; 0.9942 0.4944 0.4869; 0.0170 0.2628 0.7451; 0.9946 0.2626 0.2416; 0.7641 0.9942 0.7541; 0.7663 0.9931 0.2570; 0.7374 0.7624 0.0063; 0.7350 0.7621 0.5023; 0.7623 0.4964 0.2465; 0.7321 0.2649 0.9971; 0.7597 0.2474 0.4804; 0.4906 0.9899 0.0081; 0.4709 0.9746 0.4971; 0.5196 0.7629 0.7638; 0.5120 0.7539 0.2497; 0.4863 0.4990 0.0007; 0.5002 0.2488 0.7604; 0.2674 0.9903 0.7607; 0.2569 0.9850 0.2405; 0.2360 0.7481 0.9941; 0.2274 0.7550 0.5071; 0.2643 0.4941 0.7504; 0.2553 0.4922 0.2472; 0.2444 0.2623 0.0067; 0.2575 0.2587 0.5152", "O": "0.8632 0.8581 0.8757; 0.8793 0.8511 0.6276; 0.8628 0.8672 0.3807; 0.8807 0.8604 0.1376; 0.9316 0.5985 0.8290; 0.8250 0.5901 0.5413; 0.9314 0.5941 0.3122; 0.8189 0.5991 0.0727; 0.8727 0.3447 0.8740; 0.9022 0.3513 0.6069; 0.8699 0.3681 0.3649; 0.8836 0.3704 0.1183; 0.9273 0.0985 0.8046; 0.8208 0.0885 0.5832; 0.9169 0.1170 0.3602; 0.8387 0.1285 0.1205; 0.6158 0.8987 0.8821; 0.6226 0.9163 0.6279; 0.6046 0.8741 0.3832; 0.6384 0.8936 0.1359; 0.6679 0.6648 0.8495; 0.5949 0.6670 0.6083; 0.6694 0.6473 0.3369; 0.5672 0.6612 0.0815; 0.5995 0.3814 0.8753; 0.6302 0.3111 0.6132; 0.6405 0.3781 0.3629; 0.6363 0.3996 0.1119; 0.6727 0.1515 0.8266; 0.6496 0.1135 0.3751; 0.5963 0.1402 0.0723; 0.3680 0.8592 0.8797; 0.3771 0.8611 0.6284; 0.3619 0.8525 0.3780; 0.3859 0.8649 0.1314; 0.4273 0.5971 0.8306; 0.3167 0.6076 0.5882; 0.4166 0.5956 0.3039; 0.3157 0.5938 0.0728; 0.3596 0.3575 0.8758; 0.3826 0.3606 0.6347; 0.3485 0.3675 0.3773; 0.3764 0.3707 0.1174; 0.4173 0.0983 0.8579; 0.3769 0.1164 0.6209; 0.3468 0.1043 0.3794; 0.3463 0.1074 0.1035; 0.1261 0.8816 0.8660; 0.1337 0.8943 0.6249; 0.1088 0.9025 0.3703; 0.1446 0.8696 0.1253; 0.1750 0.6493 0.8305; 0.0646 0.6574 0.5808; 0.1689 0.6448 0.3426; 0.0704 0.6491 0.0809; 0.1170 0.3892 0.8705; 0.1425 0.3950 0.6199; 0.1132 0.3622 0.3693; 0.1276 0.3839 0.1167; 0.1692 0.1422 0.8604; 0.1010 0.1458 0.5807; 0.1199 0.1301 0.1678"}}, "notes_on_the_results": {"doubts": ["In every method the polar cell lies 40 to 41% of the way from the pure phase to the tetragonal phase, so its piezoelectric constants can be far from an undistorted one's.", "In r²SCAN+rVV10, r²SCAN and PBEsol the tetragonal cell has distorted with the cell's own period, and only 67 to 76% of the Hf and Zr that could have eight bonds keep them. That can halve its permittivity."]}, "run_times": ["one phase's search with PET-MAD, and its r²SCAN+rVV10 relaxations in our DFT code, 3 runs (94 atoms): 1,568 to 2,652 s each on 4 vCPUs (AMD EPYC).", "one phase's search with PET-MAD, and its r²SCAN+rVV10 relaxations in our DFT code, 3 runs (94 atoms): 2,067 to 3,529 s each on 8 vCPUs (AMD EPYC).", "one phase's r²SCAN+rVV10 relaxations in our DFT code as a clamped film, with starts and steps from PET-MAD, 3 runs (94 atoms): 154 to 625 s each on 8 vCPUs (AMD EPYC, Intel Xeon).", "r²SCAN+rVV10 relaxations and responses to fields and strains, for 2 phases, in our DFT code (94 atoms): 2,336 s on 16 vCPUs (Intel Xeon).", "the phases relaxed again in r²SCAN, in our DFT code, with steps from PET-MAD (94 atoms): 261 s on 8 vCPUs (Intel Xeon).", "r²SCAN relaxations and responses to fields and strains, for 2 phases, in our DFT code (94 atoms): 2,194 s on 16 vCPUs (AMD EPYC).", "the phases relaxed again in PBEsol, in our DFT code, with steps from PET-MAD (94 atoms): 196 s on 8 vCPUs (Intel Xeon).", "PBEsol relaxations and responses to fields and strains, for 2 phases, in our DFT code (94 atoms): 3,486 s on 16 vCPUs (Intel Xeon).", "the phases relaxed again in LDA, in our DFT code, with steps from PET-MAD (94 atoms): 206 s on 8 vCPUs (Intel Xeon).", "LDA relaxations and responses to fields and strains, for 1 phase, in our DFT code (94 atoms): 322 s on 16 vCPUs (AMD EPYC).", "HSE06 single points in our DFT code, with a search for lower electronic states (94 atoms): 20 s on one H100."]}